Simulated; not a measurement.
{"formula": "PtPb", "space_group": "P6_3/mmc", "property": "electric field gradients and quadrupole couplings", "method": {"name": "r²SCAN", "program": "dft", "known_error": "These runs use's own PAW data, which differ from the ground state's."}, "notes": ["The gradients are for atoms at rest. Vzz is the tensor's principal value of largest size.", "Spin–orbit coupling is left out, which can move the gradients at and beside Pt and Pb. In our tests it moved some heavy elements' by next to nothing, and Bi's in Bi₂Se₃ by over half.", "We haven't compared a gradient at Pt and Pb with measurement, so the known error doesn't cover it."], "caution": "Some of these results are doubtful; see the notes after them.", "values": {"sites": {"Pt": {"Vzz_1e21_V_per_m2": -22.0, "asymmetry": 0.0, "Vzz_axis": "along c (towards a neighbouring Pt)"}, "Pb": {"Vzz_1e21_V_per_m2": 20.4, "asymmetry": 0.0}}}, "structure": {"cell": {"a": 4.32, "c": 5.522}, "sites": [["Pt", "2a", 0, 0, 0], ["Pb", "2c", "1/3", "2/3", 0.25]], "relaxed_in": "r²SCAN", "starting_structure": "a calculated one from the Materials Project"}, "ground_state": {"method": "r²SCAN", "program": "dft", "energy_above_hull_meV_per_atom": 0, "magnetic_order": "none"}, "notes_on_the_results": {"notes": ["By Löwdin's projections in the DFT code, Pt's d orbitals hold 9.08 electrons, and dxy + dx²−y² − (dxz + dyz)/2 − dz² is +0.10, with z along the axis of Vzz. These counts move charge from anions to cations, so they compare only between sites with like neighbours, and to about 0.03 electron. A positive imbalance makes Vzz more positive, but uneven p orbitals, which aren't counted, often outweigh it.", "The gradient at Pt is what is left of large parts that cancel.", "At Pb, a coarser mesh of k-points may change the gradient by up to a quarter, or by 0.04 × 10²¹ V/m² where it is small.", "The remaining notes are on the crystal's structure and ground state.", "Learned potentials relaxed some other structures of this formula and put them higher, and DFT didn't calculate them, so one may still be lower."]}, "run_times": {"this_property": ["r²SCAN single point with electric field gradients (4 atoms, 13,520 k-points): 81 s on 4 vCPUs (Intel Xeon).", "r²SCAN single point with electric field gradients on a coarser k-mesh as a check (4 atoms, 5,415 k-points): 47 s on 4 vCPUs (Intel Xeon).", "r²SCAN single point (4 atoms, 2,700 k-points): 14 s on 4 vCPUs (AMD EPYC).", "Together these used 9.5 vCPU-minutes."]}}